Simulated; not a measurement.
{"property": "adsorption energy", "adsorbate": "OH", "adsorbate_name": "hydroxyl radical", "adsorbate_formula": "HO", "surface": "bare β-Mo₂N(001)", "series": ["Adsorption of OHx on bare β-Mo₂N(001), changing the number of H", "Adsorption of the radicals CH3, NH2, OH and F on bare β-Mo₂N(001), changing the element", "Adsorption of OH on the bare (100) faces of cubic nitrides and carbides, changing the compound"], "definition": "The energy of the slab with one adsorbate, less those of the relaxed clean slab and the free adsorbate, so that a negative one means binding. It has no zero-point, thermal or spin–orbit term.", "method": "Plane-wave PAW DFT, with a dipole correction and Gaussian smearing of 0.2 eV, extrapolated to none. r²SCAN+rVV10 relaxed the slabs at a cutoff of 570 eV with a shifted 2×2 mesh, and their energies are single points with a Γ-centred 3×3 mesh. rev-vdW-DF2, vdW-DF2 and RPBE each relaxed the lowest structure and its references again, with no search of its own (so a looser form may be lower in it) and with the slab scaled to its own lattice, at 510 eV (570 for vdW-DF2). The free adsorbate is in a box, at Γ with 0.01 eV of smearing. The DFT code's cutoffs are the middle of a smooth edge, and its single points have its search for lower electronic states. The slab's runs have no spin, though r²SCAN+rVV10 would lower the clean one's free energy at this smearing by 0.04 eV by making it magnetic, which is probably an artefact.", "slab": "The slab was cut from the bulk crystal, with 4 atomic layers. The lowest 2 are held at the bulk's places. The best arrangements from annealing with the learned potential PET-MAD-S were at most 0.01 eV lower in DFT. Its cell has 64 Mo and 32 N, and one adsorbate on one side, which is 0.69 per nm².", "search": "The learned potential PET-MAD with D3 and another learned potential proposed poses from 208 starts and 24 further moves. DFT took a few steps in 10 trials, and went on to relax 4. The search was for the whole molecule, and didn't look for its reactions, whose products may lie much lower. Starts were put in contact, so a barrier may lie between the gas and a structure here.", "known_errors": "Against 5 measured energies of small molecules on RuO₂, IrO₂ and TiN, r²SCAN+rVV10 failed our check. It missed them by 0.47 eV on average (41% of their mean), mostly binding too strongly. The other methods' errors in the energies were 31% in rev-vdW-DF2, 17% in vdW-DF2 and 36% in RPBE. Against the RPA on its own structures, on Cu, Ru, Mo and TiN, r²SCAN+rVV10 bound molecules more strongly by 0.42 eV on average (44%, in 38 cases), and atoms and radicals by 0.45 eV (12%, in 17). rev-vdW-DF2 did so by 21% and 13%. In 70 random cases, two searches that were at least as thorough as this one differed by over 0.05 eV in five (by up to 1.2 eV, or about 50%), and in a sixth only one of them found a minimum with the molecule whole. So a lower structure is missed in a few per cent or more. In 25 cases, 1.3 to 2 times the area moved the energy by 0.02 eV on average (1%), and 0.19 at most. On ten metallic faces two more held layers moved CO's and O's energies by 0.06 eV on average (2%), and by 0.13 at most.", "notes": ["The energies here count from a higher, metastable form."], "adsorption_energy_eV": {"r²SCAN+rVV10": -3.97, "rev-vdW-DF2": -4.01, "vdW-DF2": -3.83, "RPBE": -3.55}, "agreement": "The 4 functionals agree on the sign. They span 0.46 eV, or 12% of r²SCAN+rVV10's value.", "in_r²SCAN+rVV10": {"geometry": {"about": "A bond here is a distance within 0.4 Å of the sum of two covalent radii, or 0.3 Å with H.", "binding": "Its O is bonded to 1 Mo of the surface.", "bonds_to_the_surface": {"adsorbate O to surface Mo (which had 3 N among its neighbours)": {"ang": [1.95], "bond_index_ICOBI": [0.78]}}, "height_of_its_lowest_O_over_the_outermost_Mo_and_N_ang": 1.9, "its_most_changed_bonds_free_and_adsorbed_ang": {"O–H": [[0.973, 0.963]]}, "largest_move_in_the_slab_but_for_H_ang": {"Mo": 0.11}, "shortest_distance_to_its_periodic_images_ang": 11.44}, "parts_of_the_energy_eV": {"straining_the_slab": 0.25, "straining_the_adsorbate": 0.0, "joining_the_two_in_those_shapes": -4.22}, "rVV10's_term_within_the_whole_eV": -0.1, "bader_charges_e": {"net_on_the_adsorbate's_atoms": -0.58, "at_its_closest_bonds_before_and_after": {"adsorbate O": [-0.56, -1.14], "surface Mo (which had 3 N among its neighbours)": [0.94, 1.27]}}, "dipole_of_the_free_adsorbate_debye": 1.64, "work_function_clean_and_covered_eV": [3.79, 3.87], "d_band_centre_of_the_clean_site_from_the_fermi_level_eV": {"Mo": -0.35}, "moments_muB": {"free_adsorbate": 1.0, "clean_slab": 0.0, "slab_with_the_adsorbate": 0.0, "of_which_on_the_adsorbate_by_hirshfeld": 0.0}, "vibrations": {"about": "Harmonic and unscaled. The slab is fixed but for atoms bonded to the adsorbate (unless 6.5 or more times as heavy as their partner), so some modes are partly the slab's. The zero-point change is with all of it fixed. The adsorbed list has only modes with over 12% of their kinetic energy on the adsorbate. Modes against the surface are rough, and those under 100 cm⁻¹ aren't listed.", "free_per_cm": [3716], "adsorbed_per_cm": [3789, 722, 585, 383, 221, 203, 170, 146], "change_of_zero_point_energy_on_adsorption_eV": 0.12}, "other_relaxed_structures": [{"binding": "Its O is bonded to 2 Mo of the surface.", "closest_bonds": ["adsorbate O to surface Mo (which had 3 N among its neighbours), 2.14 Å", "adsorbate O to surface Mo (which had 2 N among its neighbours), 2.22 Å"], "energy_from_the_same_zero_eV": -3.96}, {"binding": "Its O is bonded to 2 Mo of the surface.", "closest_bonds": ["adsorbate O to surface Mo (which had 3 N among its neighbours), 2.18 Å", "adsorbate O to surface Mo (which had 2 N among its neighbours), 2.23 Å"], "energy_from_the_same_zero_eV": -3.93}], "structure": {"about": "In Å, from the slab's nearest atom, with z along the outward normal.", "cell_ang": [[12.014, 0.0, 0.0], [0.0, 12.014, 0.0], [0.0, 0.0, 23.0]], "adsorbate": ["O -0.06 -0.07 1.95", "H 0.54 0.52 2.40"], "nearest_atoms_of_the_slab": ["Mo 0.00 0.00 0.00", "N 1.51 1.51 0.15", "N -1.54 -1.54 0.08", "Mo 3.00 -0.01 -0.21", "Mo -0.01 3.00 -0.21", "Mo -0.05 -3.05 -0.21", "Mo -3.05 -0.05 -0.21", "N -0.03 -0.03 -2.14", "Mo 3.00 3.01 -0.11", "Mo 1.46 -1.52 -1.86"]}}, "as_the_other_functionals_relaxed_it": {"rev-vdW-DF2": {"lattice_longer_by_percent": 0.3, "bond_from_its_O_to_Mo_ang": 1.95}, "vdW-DF2": {"lattice_longer_by_percent": 2.9, "bond_from_its_O_to_Mo_ang": 1.99}, "RPBE": {"lattice_longer_by_percent": 1.0, "bond_from_its_O_to_Mo_ang": 1.98}}, "orbital_levels_from_the_vacuum_eV": {"about": "An empty level within 1.2 eV of the vacuum is left out.", "r²SCAN+rVV10": {"free_adsorbate": {"highest_filled": -7.69, "lowest_empty": -5.34}}}, "runs_below": "They are those on the slab with its adsorbate, and any that ran out of memory. The references' had like inputs, and are left out with their warnings. The first steps were stopped after six on purpose, which the DFT code can call a failure.", "run_times": ["relaxations with a learned potential, and not DFT (98 atoms): 17 s on one shared H100.", "search for poses with the learned potential PET-MAD-S 1.6.0 and D3 (98 atoms): 739 s on 16 vCPUs (Intel Xeon).", "r²SCAN+rVV10 first steps from several poses in the DFT code, 3 runs (98 atoms): 1,192 to 1,586 s each on 8 vCPUs (Intel Xeon).", "r²SCAN+rVV10 relaxation, 3 runs (98 atoms): 172 to 271 s each on 8 vCPUs (AMD EPYC, Intel Xeon).", "r²SCAN+rVV10 forces at displaced structures, for vibrations, in the DFT code (98 atoms): 1,483 s on 8 vCPUs (AMD EPYC).", "r²SCAN+rVV10 single point, 3 runs (98 atoms): 254 to 617 s each on 16 vCPUs (AMD EPYC, Intel Xeon).", "rev-vdW-DF2 relaxation (98 atoms): 299 s on 8 vCPUs (Intel Xeon).", "rev-vdW-DF2 single point (98 atoms): 60 s on 16 vCPUs (AMD EPYC).", "vdW-DF2 relaxation (98 atoms): 531 s on 8 vCPUs (AMD EPYC).", "vdW-DF2 single point (98 atoms): 79 s on 16 vCPUs (AMD EPYC).", "RPBE relaxation (98 atoms): 218 s on 8 vCPUs (AMD EPYC).", "RPBE single point (98 atoms): 127 s on 16 vCPUs (Intel Xeon)."]}